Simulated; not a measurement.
{"formula": "TiPdSn", "space_group": "P6_3/mmc", "property": "optical response and colour of a metal", "method": {"name": "r²SCAN", "program": "dft", "known_error": "In our tests on 21 metals, its reflectance near 633 nm missed the measured one by 4 percentage points in the median, but by 19 to 28 in copper, TiN and AuAl₂, and in an earlier test by 38 in VN."}, "notes": ["The spectrum is that of independent particles, without local fields or spin–orbit coupling. The free electrons' damping isn't calculated, but taken as 0.1 eV. The transitions between bands are smeared by 0.1 eV, and their lifetimes, which would smooth peaks and dips, are left out.", "A reflectance is a flat surface's at normal incidence, and the colour is that of its mirror reflection in daylight. They and ε are means over polarisations. The film is free-standing and has that mean ε, and the sunlight is AM1.5G. The sphere is far smaller than the wavelength, and a value for a range is a mean over photon energy. The dip is the lowest clear local minimum from 390 to 750 nm, and its place is only rough.", "These are the figures of the magnetic order that is given, and can change much with that order. The plasma energy and colour can be far off if the moments are false. Its magnetic order, with its orbitals, has less symmetry than the structure, and so adds to any difference between polarisations. Domains, or warmth, would average that part out.", "The lowest plasmon is taken as the first energy at which ε₁ rises through zero with an ε₂ under 2, or under 5 if that zero is sharp. The strongest peak of energy loss can lie far higher. Over 8 eV ε₁ often grazes zero, so the plasmon can be many eV wide, and another zero could have counted. Its energy hasn't been tested against measurement.", "The remaining notes are on the crystal's structure and ground state.", "A non-collinear magnetic order, of which none was calculated, may be lower."], "caution": "The crystal's structure or ground state is in some doubt; see the notes after the results.", "structure": {"cell": {"a": 4.572, "c": 5.871}, "sites": [["Ti", "2a", 0, 0, 0], ["Pd", "2c", "1/3", "2/3", 0.25], ["Sn", "2d", "1/3", "2/3", 0.75]], "relaxed_in": "r²SCAN", "starting_structure": "a calculated one from the Open Quantum Materials Database"}, "values": {"unscreened_plasma_energy_of_free_electrons_eV": 2.96, "polarisation_of_plasmon_and_onset": "along c", "lowest_plasmon_eV": 14.59, "interband_onset_eV": null, "reflectance_percent": {"450 nm": 43, "550 nm": 50, "633 nm": 50, "650 nm": 50}, "permittivity_at_633_nm": {"ε1": 3.8, "ε2": 18}, "dip_in_reflectance": {"wavelength_nm": 430, "reflectance_percent": 42}, "interband_ε2": {"0.5 eV": 41, "0.75 eV": 35, "1 eV": 27, "1.25 eV": 24, "1.5 eV": 22, "2 eV": 17, "3 eV": 14, "5 eV": 9.8}, "colour_CIELAB": {"L*": 76, "a*": -2, "b*": 6, "C*": 6}, "sunlight_absorbed_by_an_opaque_piece_percent": 48, "daylight_through_a_10_nm_film_percent": 26, "width_of_hyperbolic_range_eV": null, "absorption_of_a_small_sphere_in_water_um2_per_um3": {"400 to 700 nm": 14, "700 to 1350 nm": 5.2}, "mean_interband_ε2_from_800_to_2500_nm": 29}, "ground_state": {"method": "r²SCAN", "program": "dft", "energy_above_hull_meV_per_atom": 92, "magnetic_order": "antiferromagnetic"}, "notes_on_the_results": {"notes": ["The free electrons' plasma energy is 2.96 eV (2.6 across c and 3.6 along c). The plasmon is given for light polarised along c, where the crystal conducts best. That polarisation's ε₁ first rises through zero at 1.08 eV, but with an ε₂ of 28 that is too damped to count as a plasmon. The lowest zero that is sharp, or has little loss, is the plasmon at 14.59 eV.", "Up to 8 eV, the mean ε₂ of the transitions between bands has a local peak of 7.3 at 6.9 eV. For light polarised along c, the ε₂ of the transitions between bands is already over 1 at 0.3 eV, the lowest energy that is looked at, so no onset is given. A clear window, in which it stays under 1 just above the plasmon, is looked for only where the plasmon lies under 5 eV.", "At 633 nm, by axis, ε is 7.9 + 16i across c and −4.5 + 20i along c. Depending on the polarisation, it reflects 45% across c and 58% along c, a contrast of 13 points.", "The absorption of a small sphere of it in water has no strong, clear peak between 0.5 and 5 eV, but rises to 55 μm² per μm³ by 5 eV. The sphere's plasmon needs ε₁ near −3.5 and a small ε₂.", "From 1.58 eV to 2.59 eV, ε₁ is negative for one polarisation and positive for another, and that is the widest of several such stretches. But to count as hyperbolic it has to be larger in size than ε₂ in both, and no such range is 0.05 eV wide. Within that stretch it comes nearest at 2.32 eV, where ε is 6.3 + 18i across c and −3.9 + 14i along c.", "The order of its spins splits polarisations that the structure makes alike, so its contrast between polarisations and any hyperbolic range may owe something to that order, and aren't given as values.", "The remaining notes are on the crystal's structure and ground state.", "The crystal's relaxation began in space group P6_3mc with 6 atoms in the primitive cell, and ended within 0.03 Å of the higher symmetry of space group P6_3/mmc.", "The crystal lies 92 meV per atom above another structure of this formula, one from the Materials Project in space group F-43m.", "Only some starts reach its moments, and DFT often gives such a metal moments that the real one lacks, so this one's may not be real.", "In its magnetic order, a distortion strains the crystal by up to 0.6% and shifts atoms by up to 0.01 Å, which is averaged out in the structure that is given."]}, "run_times": {"this_property": ["r²SCAN single point with independent-particle optics (12 atoms, 576 k-points, 193 bands, k·p interpolation between the k-points, spin-polarised): 6.5 min on 16 vCPUs (Intel Xeon)."]}}